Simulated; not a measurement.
{"material": "A free film of tetragonal (P4₂/nmc) HfO2 with (110) faces, 6 layers of cations thick, in a 1×2 cell, at its crystal's own lattice, bare", "series": ["A free film of tetragonal (P4₂/nmc) HfO2 with (110) faces, 6 layers of cations thick, at its crystal's own lattice, bare. What changes is the cell, in which a larger one allows more reconstructions.", "A free film of a compound in the phase tetragonal (P4₂/nmc) with (110) faces, 6 layers of cations thick, in a 1×2 cell, at its crystal's own lattice, bare. What changes is the compound."], "method": "Plane-wave PAW DFT in VASP 6.6.1, with static nuclei and a 600 eV cutoff, on a neutral periodic film of Hf24O48 with 14 Å of vacuum and a dipole correction. It was cut from the crystal's r²SCAN+rVV10 structure (indexed on a cell of 3.565, 3.565 and 5.157 Å at 90.0°, 90.0° and 90.0°), with a face of 5.042 × 10.314 Å at 90.0°. Energies are on a 2×1 k-mesh that is shifted off Γ. Levels are on a 2×1 one with Γ, which can miss a band's edge, and so are HSE06's energies, as differences from r²SCAN+rVV10's. One-shot HSE06 is HSE06's energy and levels on r²SCAN+rVV10's orbitals, without self-consistency. There is no vibrational energy, substrate or electrode. The learned potential PET-MAD, with an electrostatic term of ours, relaxed 617 arrangements of a face on 2 cuts of the crystal, with the inside held, and then 112 whole films. It also relaxed 2 starts made from the forms that like films take at another thickness or strain, in a smaller cell or in a like compound. With steps from PET-MAD, r²SCAN+rVV10 relaxed 6 structures, and this is the lowest that keeps the phase. The others ended +1.15, -1.28, -2.81, -3.02 and -4.05 eV from it. One that only DFT keeps may have little or no barrier against leaving its phase. No larger cell was searched, and no other phase unless this film or a like one fell into it. It was held to the symmetry that it was cut with. The other functionals' values are single points on that structure and on its crystal's. By our own marks, a film keeps its phase if at most a twentieth of its middle layers' bonds break, as few are new, and as vectors they lie within 0.3 Å of the crystal's on average, and keep 40% of the differences between their lengths. A bond that moves by over 1.2 Å counts as broken.", "known_errors": ["r²SCAN+rVV10's bare surface energies, as means over Wulff shapes, against 17 measured on oxides, nearly all by calorimetry on powders: 28% off on average (our mark is 25%), and 7 are too large in size; the changes between them are 79% off (mark 50%), and 37 of 49 go the right way. This missed our marks. The measurements disagree too: monoclinic ZrO2 has 3.45 J/m² by its heat of solution (Radha et al., 2009), and 1.93 by that of adsorbing water (Drazin and Castro, 2015).", "r²SCAN+rVV10's shifts of the outer atoms, against 18 from diffraction on TiO2, Al2O3, MgO and ZnO: 64% off on average (our mark is 40%), and 12 are too large in size; 16 of 18 have the right sign. This missed our marks.", "The crystals' ionisation energies in HSE06, one-shot or self-consistent, against 9 from photoemission on oxides and GaN: 7% off on average (our mark is 10%), and 3 are too large in size; the changes between them are 71% off (mark 50%), and 24 of 27 go the right way. This missed our marks.", "A search with twice the effort, from another seed, found a lower form, by over 0.02 J/m², in 0 of 40 bare films that keep their phase. The largest gain was 0.00 J/m², or 0% of their mean surface energy.", "The records give the forms so found, but a film with no such start may have missed as much.", "In PBEsol, Quantum ESPRESSO's energies for each area differ from VASP's by 1.1% on average, in 82 of our bare films.", "On average over the 348 of our bare HfO2 films that had both, one-shot HSE06 differs from self-consistent HSE06 by 0.3% in the energy for each area, +0.05 eV (+0.6%) in the ionisation energy and +0.13 eV (+2.5%) in the gap.", "Another code, our DFT code, with its own PAW files, puts the polar, antipolar and tetragonal crystals' r²SCAN+rVV10 energies over the monoclinic's within 2.1 meV per cation of VASP's, and within 3.5%."], "thickness_at_the_crystal's_density_nm": 1.51, "r²SCAN+rVV10_phase": "Of the 96 bonds that its middle has as cut, it has broken 4, and it has made 0 new. As vectors they lie 0.16 Å from the crystal's, and have 111% of the differences between their lengths. The coordination there is 6.8. So it keeps its phase, but only while its symmetry is held. Without its symmetry, the lowest film that was found lies 4.05 eV a cell (169 meV per cation) lower in r²SCAN+rVV10, at the same lattice. Of the 96 bonds that that one's middle has as cut, it has broken 12, and it has made 0 new. As vectors they lie 0.74 Å from the crystal's, and have -39% of the differences between their lengths. The coordination there is 6.5. So it has left its phase, as it was cut. Of the compound's crystals that we calculated, each turned and strained to fit, the nearest to its middle is monoclinic (P2₁/c), with the atoms a root-mean-square 0.18 Å off, and the next is non-polar orthorhombic (Pbcn), at 0.33 Å. That is no close fit.", "energies": {"about": "The film's energy over that of its crystal, for the area of its two faces, so it's their mean.", "surface_energy_J_per_m2": {"r²SCAN+rVV10": 2.204, "r²SCAN": 1.925, "PBEsol": 1.814, "LDA": 2.09, "one-shot HSE06": 1.763, "HSE06": 1.76, "spread_as_percent_of_the_main_value": 20}, "the_compound's_usual_phase": "monoclinic (P2₁/c)", "the_film's_energy_over_that_phase's_crystal_meV_per_cation": {"r²SCAN+rVV10": 724.0, "r²SCAN": 668.3, "PBEsol": 625.6, "LDA": 679.9, "one-shot HSE06": 632.4, "HSE06": 630.8}, "its_own_crystal's_part_of_that_meV_per_cation": {"r²SCAN+rVV10": 127.8, "r²SCAN": 147.5, "PBEsol": 134.8, "LDA": 114.6, "one-shot HSE06": 155.5, "HSE06": 154.7}}, "r²SCAN+rVV10_stress": {"about": "The film's stress beyond its crystal's, as the mean of its two faces. It's positive where a face would shrink, and x is along the cell's first axis.", "surface_stress_N_per_m": {"xx": -0.13, "yy": 0.89, "xy": 0.0}}, "levels_eV": {"the_top's_vacuum_over_the_bottom's": {"r²SCAN+rVV10": 0.0, "r²SCAN": 0.0, "PBEsol": 0.0, "LDA": 0.0, "HSE06": 0.0}, "about_the_edges": "Against the vacuum beside each face. The film's own edges are its last filled and first empty levels, wherever in the film they lie. The crystal's edges are those of the bulk, placed by the mean potential at the middle layers' cations, so they leave out surface states and confinement.", "the_film's_own_edges": {"r²SCAN+rVV10": {"top": {"ionisation_energy": 8.1, "electron_affinity": 3.85}, "bottom": {"ionisation_energy": 8.1, "electron_affinity": 3.85}, "gap": 4.25}, "one-shot HSE06": {"top": {"ionisation_energy": 8.87, "electron_affinity": 3.43}, "bottom": {"ionisation_energy": 8.87, "electron_affinity": 3.43}, "gap": 5.44}, "HSE06": {"top": {"ionisation_energy": 8.86, "electron_affinity": 3.54}, "bottom": {"ionisation_energy": 8.86, "electron_affinity": 3.54}, "gap": 5.31}}, "the_crystal's_edges": {"r²SCAN+rVV10": {"top": {"ionisation_energy": 8.57, "electron_affinity": 3.4}, "bottom": {"ionisation_energy": 8.57, "electron_affinity": 3.4}, "gap": 5.17}, "one-shot HSE06": {"top": {"ionisation_energy": 9.29, "electron_affinity": 2.94}, "bottom": {"ionisation_energy": 9.29, "electron_affinity": 2.94}, "gap": 6.34}, "HSE06": {"top": {"ionisation_energy": 9.31, "electron_affinity": 3.07}, "bottom": {"ionisation_energy": 9.31, "electron_affinity": 3.07}, "gap": 6.24}}}, "r²SCAN+rVV10_structure": {"about": "Coordinations are Hoppe's effective ones, with their weighted bond lengths. An anion's charge is Bader's, with its hydrogens'. A face's anions are those down to 1.2 Å under its outer layer of cations.", "space_group_within_0.05_A": "P222_1", "its_cut_leaves_two_like_faces": true, "the_crystal": {"coordination": 6.8, "bond_A": 2.143, "bader_charge_e": 2.67, "anions": ["16 O on 4 cations at 2.21 Å, -1.34 e"]}, "layers_of_cations_from_the_top": {"coordination": [5.4, 6.3, 6.8, 6.8, 6.3, 5.4], "bond_A": [2.076, 2.117, 2.15, 2.15, 2.117, 2.076], "bader_charge_e": [2.58, 2.65, 2.67, 2.67, 2.65, 2.58]}, "spacings_between_them_A": [2.421, 2.588, 2.52, 2.588, 2.421], "their_changes_from_the_crystal's_percent": [-4.0, 2.6, -0.1, 2.6, -4.0], "each_face's_anions_and_any_foreign_ones_inside": {"top": ["4 O on 2 cations at 1.97 Å, -1.23 e", "4 O on 4 cations at 2.24 Å, -1.37 e"], "bottom": ["4 O on 2 cations at 1.97 Å, -1.23 e", "4 O on 4 cations at 2.24 Å, -1.37 e"]}, "cell_A": [[5.042, 0.0, 0.0], [0.0, 10.314, 0.0], [0.0, 0.0, 28.7]], "fractional_positions": {"O": "0.7375 0.3646 0.7568; 0.2625 0.1354 0.7568; 0.7318 0.6406 0.7550; 0.2682 0.8594 0.7550; 0.2353 0.3837 0.6881; 0.7647 0.1163 0.6881; 0.2071 0.6357 0.6852; 0.7929 0.8643 0.6852; 0.2699 0.1354 0.6694; 0.7301 0.3646 0.6694; 0.2895 0.8882 0.6667; 0.7105 0.6118 0.6667; 0.7748 0.1525 0.5918; 0.2252 0.3475 0.5918; 0.7558 0.8998 0.5913; 0.2442 0.6002 0.5913; 0.7050 0.4079 0.5837; 0.2950 0.0921 0.5837; 0.7711 0.6577 0.5824; 0.2289 0.8423 0.5824; 0.2500 0.1509 0.5000; 0.2500 0.3971 0.5000; 0.7500 0.1029 0.5000; 0.7500 0.3491 0.5000; 0.2500 0.6455 0.5000; 0.2500 0.9004 0.5000; 0.7500 0.5996 0.5000; 0.7500 0.8545 0.5000; 0.7289 0.6577 0.4176; 0.2711 0.8423 0.4176; 0.7950 0.4079 0.4163; 0.2050 0.0921 0.4163; 0.7442 0.8998 0.4087; 0.2558 0.6002 0.4087; 0.7252 0.1525 0.4082; 0.2748 0.3475 0.4082; 0.2105 0.8882 0.3333; 0.7895 0.6118 0.3333; 0.2301 0.1354 0.3306; 0.7699 0.3646 0.3306; 0.2929 0.6357 0.3148; 0.7071 0.8643 0.3148; 0.2647 0.3837 0.3119; 0.7353 0.1163 0.3119; 0.7682 0.6406 0.2450; 0.2318 0.8594 0.2450; 0.7625 0.3646 0.2432; 0.2375 0.1354 0.2432", "Hf": "0.5000 0.2500 0.7218; 0.0967 0.9961 0.7177; 0.9033 0.5039 0.7177; 0.5000 0.7500 0.7165; 0.0000 0.2500 0.6376; 0.5410 0.0126 0.6337; 0.4590 0.4874 0.6337; 0.0000 0.7500 0.6312; 0.0132 0.9985 0.5444; 0.9868 0.5015 0.5444; 0.5000 0.2500 0.5442; 0.5000 0.7500 0.5426; 0.0000 0.7500 0.4574; 0.0000 0.2500 0.4558; 0.4868 0.9985 0.4556; 0.5132 0.5015 0.4556; 0.5000 0.7500 0.3688; 0.9590 0.0126 0.3663; 0.0410 0.4874 0.3663; 0.5000 0.2500 0.3624; 0.0000 0.7500 0.2835; 0.4033 0.9961 0.2823; 0.5967 0.5039 0.2823; 0.0000 0.2500 0.2782"}}, "run_times": ["a crystal's r²SCAN+rVV10 relaxation in VASP, with steps from PET-MAD, 6 runs (12 atoms): 264 to 519 s each on 8 vCPUs (AMD EPYC).", "a search of the faces with the learned potential PET-MAD, 5 runs (36 to 72 atoms): 266 to 898 s each on 16 vCPUs (AMD EPYC, Intel Xeon).", "a film's r²SCAN+rVV10 relaxation in VASP, with steps from PET-MAD, 22 runs (36 to 72 atoms): 452 to 2,230 s each on 16 vCPUs (AMD EPYC, Intel Xeon).", "relaxations with the learned potential PET-MAD, 5 runs (36 to 72 atoms): 70 to 121 s each on 8 vCPUs (AMD EPYC, Intel Xeon).", "a film's single points in VASP, in r²SCAN+rVV10, r²SCAN, PBEsol and the LDA, with Bader's charges by critic2 (72 atoms): 1,750 s on 16 vCPUs (AMD EPYC).", "a film's one-shot HSE06 single point in VASP, after one in r²SCAN+rVV10 (72 atoms): 968 s on 16 vCPUs (AMD EPYC).", "a film's HSE06 single point in VASP, after one in r²SCAN+rVV10 (72 atoms): 3,165 s on 32 vCPUs (AMD EPYC).", "a crystal's single points in VASP, in r²SCAN+rVV10, r²SCAN, PBEsol and the LDA, with Bader's charges by critic2, 2 runs (12 to 24 atoms): 288 to 290 s each on 8 vCPUs (AMD EPYC).", "a crystal's one-shot HSE06 single point in VASP, after one in r²SCAN+rVV10, 3 runs (12 to 24 atoms): 135 to 170 s each on 8 vCPUs (AMD EPYC).", "a crystal's HSE06 single point in VASP, after one in r²SCAN+rVV10, 3 runs (12 to 24 atoms): 583 to 947 s each on 32 vCPUs (AMD EPYC).", "a crystal's r²SCAN+rVV10 relaxation in VASP, with steps from PET-MAD, 3 runs (12 to 24 atoms): 415 to 482 s each on 16 vCPUs (AMD EPYC).", "a crystal's single points in VASP, in r²SCAN+rVV10, r²SCAN, PBEsol and the LDA, with Bader's charges by critic2 (12 atoms): 176 s on 16 vCPUs (AMD EPYC)."]}